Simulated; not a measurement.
{"fragment": "cyclo[CCH2CH2CCHCH2CHCH]", "formula": "C8H9", "face": "Ir(100)", "about": "Part of a network of reactions for the thermal atomic layer deposition of Ir on itself. The slab was cut from the crystal at rev-vdW-DF2's lattice (a = 3.859 Å), and is 7.7 Å thick, with its lowest 60% of atoms held. In rev-vdW-DF2 its surface energy is 22% above that of the lowest face that was tried, (111). In rev-vdW-DF2's tests of this slab with Cl, CO and an adatom, a finer k-mesh than the energies' moved an energy of adsorption by up to 0.009 eV (0.5%), a wider cell (where the site was the same) by 0.02 eV (0.9%), and more held layers by 0.06 eV (3.3%), where the percentages are of those energies' mean size. This face is as it was cut. A real clean Ir(100) takes on a denser, nearly hexagonal top layer, which many adsorbates undo, and which wasn't calculated.", "method": "Plane-wave PAW DFT. rev-vdW-DF2 made the structures and vibrations, from starts that learned potentials proposed, and r²SCAN+rVV10, optB88-vdW and RPBE are single points on those structures. optB88-vdW is close kin to rev-vdW-DF2, so their agreement shows little, and RPBE has no dispersion, so it binds large fragments too weakly. A star marks what is adsorbed. Each fragment is alone in its cell on a clean face, where a film that grows is crowded and rough. Energies are electronic, with no zero-point energy unless they say so. The slab is Ir80, with its lowest 48 atoms held, in a cell of 1.19 nm² by 25 Å, with a dipole correction. Its k-mesh is 2×2 shifted for structures and 3×3 shifted for energies, which are extrapolated from a Gaussian smearing of 0.2 eV. Each energy had a search for lower electronic states. rev-vdW-DF2's also tested for a magnet, and the other methods have spin only where it found one. Free molecules and solids were relaxed in rev-vdW-DF2 too, in cells and meshes of their own, and each method has one cutoff for them and the slab. Atoms count as bonded within 1.22 times the sum of their covalent radii plus 0.1 Å, and hollows of different stacking aren't told apart. Wavenumbers are with the slab held still, so by the reduced mass the stretch of a bond to one of its atoms is too low, by up to about half where that atom is much the lighter.", "search": "The learned potential PET-MAD relaxed 112 starts, which were made by docking it at random sites. It then tried 96 changes to the lowest. Another learned potential relaxed 144 more starts. DFT relaxed 5 of the proposed structures.", "known_errors": ["Against 9 binding energies of H, O and small molecules on Ru, Rh and Ir, derived from measurements, the mean absolute error was 0.33 eV (29% of the mean size) in rev-vdW-DF2, 0.49 (43%) in r²SCAN+rVV10, 0.33 (29%) in optB88-vdW and 0.29 (25%) in RPBE. In rev-vdW-DF2, all of them were too strong. RPBE's error is mostly that of NH₃ and two alkanes, which it binds too weakly or not at all. In rev-vdW-DF2, 7 differences between them of over 0.2 eV (0.61 on average) were 25% off, and 100% had the right sign. So rev-vdW-DF2 missed our pass mark (0.2 eV and 25%, with differences under 50% off and 85% right in sign). Trends between faces are barely tested. No measured case had a halogen, a precursor or a large ligand, or was on Mo or a compound.", "A random 75 early fragments were searched again, about three times as hard and from another seed. In rev-vdW-DF2 that found a state over 0.1 eV lower (3% of a mean formation energy) in 6 of them, by at most 0.8 eV. The larger ones among them had had about 50 to 65 starts on PET-MAD, where later ones have 112."], "first_starts_that_became_something_else_on_PET-MAD": {"cyclo[CCCH2CH2CCHCH2CH]* + H*": 8, "cyclo[CCCH2CH2CCHCHCH2]* + H*": 7, "[C]1[CH2][CH2][C]2[CH][CH2][CH][CH]12*": 6, "cyclo[CCH2CH2CCHCCH2CH]* + H*": 4, "others": 12}, "formation_energy_eV": {"reaction": "8 CH4(g) → cyclo[CCH2CH2CCHCH2CHCH]* + 11.5 H2(g)", "rev-vdW-DF2": 6.09, "r²SCAN+rVV10": 6.63, "optB88-vdW": 6.34, "RPBE": 9.27, "range": "3.18 eV, 45% of their mean size (0.54 eV without RPBE)", "signs": "agree"}, "in_rev-vdW-DF2": {"bonded": "C to 2 Ir (×3); C to 1 Ir (×2); H to 1 Ir", "bonds_to_the_slab_Å": {"C1–Ir(s)": [2.04, 2.14], "C2–Ir(s)": [2.22], "C4–Ir(s)": [2.15], "C9–Ir(s)": [2.12, 2.33], "H10–Ir(s)": [1.87], "C11–Ir(s)": [2.07, 2.12]}, "own_bonds_Å": {"C1–C2": 1.49, "C2–C4": 1.46, "C4–C6": 1.55, "C6–C9": 1.54, "C9–H10": 1.19, "C9–C11": 1.48, "C11–C12": 1.52, "C1–C15": 1.54, "C12–C15": 1.54}, "bader_charge_e": -0.48, "bader_charges_e": {"C1": -0.2, "C2": -0.15, "C4": -0.08, "C6": 0.05, "C9": -0.21, "C11": -0.21, "C12": 0.05, "C15": 0.04}, "work_function_eV": {"clean": 5.81, "with_it": 4.6}, "d_band_centre_of_the_bonded_atoms_when_clean_eV": -2.02, "largest_move_of_a_slab_atom_Å": 0.18, "wavenumbers_cm-1": "126 171 185 201 276 304 343 378 399 424 465 516 523 583 663 675 741 783 803 831 875 917 929 940 970 1013 1019 1069 1085 1092 1155 1166 1187 1218 1244 1266 1280 1284 1328 1395 1412 1431 2057 2873 2887 2920 2933 2959 2969 2978 3020", "poses_and_their_eV_above_it_on_the_structures_mesh": [["C to 2 Ir (×3); C to 1 Ir (×2); H to 1 Ir", 0.0], ["C to 2 Ir (×3); H to 1 Ir; C to 1 Ir (×2)", 0.05], ["C to 2 Ir (×2); C to 1 Ir (×3)", 0.12], ["C to 2 Ir (×3); C to 1 Ir (×2); H to 1 Ir", 0.32]], "structure_Å": "C1 0.00 0.00 1.60; C2 -0.41 1.41 1.86; H3 0.32 2.10 2.33; C4 -1.81 1.59 2.23; H5 -2.03 2.50 2.81; C6 -2.68 0.40 2.69; H7 -3.70 0.78 2.82; H8 -2.33 0.09 3.70; C9 -2.78 -0.83 1.76; H10 -3.89 -1.25 1.73; C11 -1.82 -1.96 1.69; C12 -0.79 -2.11 2.80; H13 -0.18 -3.00 2.60; H14 -1.31 -2.28 3.76; C15 0.11 -0.85 2.87; H16 -0.16 -0.23 3.74; H17 1.16 -1.16 3.02; Ir(s) -1.44 -0.58 0.13; Ir(s) 1.20 -0.55 0.04; Ir(s) -1.64 2.13 0.16; Ir(s) -4.34 -0.58 0.05; Ir(s) -1.64 -3.31 0.12"}, "run_times": ["a search for a fragment's poses with the learned potential PET-MAD (97 atoms): 799 s on 16 vCPUs (AMD EPYC).", "relaxations with a learned potential, and not DFT (97 atoms): 27 s on one shared H100.", "rev-vdW-DF2 relaxation of a slab, 6 runs (80 to 97 atoms): 58 to 480 s each on 16 vCPUs (AMD EPYC, Intel Xeon).", "rev-vdW-DF2 single point on a slab, with a search for lower electronic states, 3 runs (80 to 97 atoms): 29 to 641 s each on 16 vCPUs (AMD EPYC).", "r²SCAN+rVV10 single point on a slab, with a search for lower electronic states, 2 runs (80 to 97 atoms): 193 to 203 s each on 16 vCPUs (AMD EPYC).", "optB88-vdW single point on a slab, with a search for lower electronic states, 2 runs (80 to 97 atoms): 49 to 113 s each on 16 vCPUs (AMD EPYC).", "RPBE single point on a slab, with a search for lower electronic states, 2 runs (80 to 97 atoms): 56 to 77 s each on 16 vCPUs (AMD EPYC).", "rev-vdW-DF2 force constants of an adsorbate by finite differences in the DFT code, 3 runs (97 atoms): 1,004 to 1,651 s each on 16 vCPUs (AMD EPYC, Intel Xeon)."]}